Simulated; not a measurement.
{"formula": "Sr2LuWO6", "space_group": "C2/m", "property": "altermagnetism and spin splitting", "method": {"name": "r²SCAN+U (U = 3 eV on W)", "program": "dft", "known_error": "Its classing of a given order agreed with a second analysis for all 137 antiferromagnets in our tests, so it is as sure as the calculated order and structure."}, "notes": ["In the calculated order, spins are opposed in half of the W–W pairs at 5.75 Å and in half at 5.77 Å. The real crystal's pattern can be another.", "The values leave out spin–orbit coupling.", "The remaining notes are on the crystal's structure and ground state.", "The gap in r²SCAN+U may be too narrow, but a U on Mo or W can also open a gap in a crystal that is really a metal.", "The magnetic orders were compared without spin–orbit coupling, which is strong on W, and can change which is lowest.", "r²SCAN+U can choose the wrong magnetic order, or give one to a crystal that really has none.", "A U can give moments to a compound with one d electron that really has none, as it does the metal SrVO₃, and VO₂, whose ions really pair."], "caution": "The crystal's structure or ground state is in some doubt; see the notes after the results.", "values": {"is_altermagnet": false, "largest_spin_moment_within_a_sphere_μB": 0.42}, "structure": {"cell": {"a": 9.905, "b": 5.827, "c": 5.848, "beta": 125.82}, "sites": [["Sr", "4i", 0.2484, 0, 0.7349], ["Lu", "2a", 0, 0, 0], ["W", "2d", 0, 0.5, 0.5], ["O", "4i", 0.2686, 0, 0.1885], ["O", "8j", 0.0449, 0.2587, 0.3054]], "relaxed_in": "r²SCAN+U (U = 3 eV on W)", "starting_structure": "a calculated one, made by putting other elements into a structure from the Materials Project or the Crystallography Open Database and relaxing it with the learned potential PET-OMat"}, "ground_state": {"method": "r²SCAN+U", "program": "dft", "energy_above_hull_meV_per_atom": 2, "magnetic_order": "antiferromagnetic"}, "notes_on_the_results": {"notes": ["It isn't an altermagnet, since a translation takes one spin's atoms to the other's, which makes the two spins' bands the same at every k-point. None of the orders that were searched is one.", "The remaining notes are on the crystal's structure and ground state.", "The lowest calculated mixture of competing phases rests on the fitted energy of W, with which that metal's compounds are usually off by 0.1 eV for each of its atoms, and seldom by over 0.3. Alloys and other metal-rich compounds of W are left out in r²SCAN+U, and one of them might lower the mixture."]}}